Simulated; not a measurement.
{"formula": "Cu2HgSiSeS3", "space_group": "Cm", "property": "surface energy and band edges", "of": {"face": "(0 1 0)", "termination": "Cu, with S at 0.14 Å beneath it as cut"}, "method": {"name": "r²SCAN on a slab, with HSE06 for the band edges that are marked so", "program": "dft", "known_error": "In our tests on ten faces, ionisation energies were on average 0.4 eV off in HSE06 and 0.8 in r²SCAN, and up to 1.1 and 1.7 too low (MgO), and seven faces' affinities 0.3 and 0.4 eV off on average, and up to 0.9 and 1.2; the surface energy is untested."}, "notes": ["The cut breaks 4.9 Cu–S (2.30 Å), 4.9 Cu–Se (2.45 Å) and 4.9 Hg–S (2.61 Å) bonds per nm², for the two new faces together.", "The slab is bare and stoichiometric. A learned potential (PET-OMat) chose its cut and starting positions, from which r²SCAN relaxed it, with its middle held. A reconstruction may have been missed.", "The values leave out spin–orbit coupling.", "The remaining notes are on the crystal's structure and ground state.", "r²SCAN puts Cu's and Ag's filled d levels too high, so such a compound's gap is typically 0.6 to 1.1 eV too narrow, and can close."], "structure": {"cell": {"a": 7.843, "b": 7.825, "c": 6.487, "beta": 126.53}, "sites": [["Cu", "4b", 0, 0.2352, 0], ["Hg", "2a", 0.4923, 0, 0.488], ["Si", "2a", 0.9786, 0, 0.4771], ["Se", "2a", 0.3418, 0, 0.7573], ["S", "2a", 0.8973, 0, 0.7409], ["S", "4b", 0.3579, 0.2832, 0.2236]], "relaxed_in": "r²SCAN", "starting_structure": "a calculated one from the Open Quantum Materials Database", "slab": {"atoms": 40, "thickness_A": 19.6, "surface_cell": {"a": 6.49, "b": 6.56, "gamma": 106.1}}}, "values": {"surface_energy_J_per_m2": 0.49, "ionisation_energy_eV": 5.54, "electron_affinity_eV": 4.95, "ionisation_energy_hse06_eV": 6.15, "electron_affinity_hse06_eV": 4.76, "gap_at_face_eV": 0.59, "tensile_surface_stress_averaged_over_directions_N_per_m": -0.1, "outer_atoms_move_out_from_slab_middle_A": {"Cu": -0.69}}, "ground_state": {"method": "r²SCAN", "program": "dft", "energy_above_hull_meV_per_atom": 30, "magnetic_order": "none"}, "run_times": {"this_property": ["The learned potential PET-OMat, first guess at the structure, which DFT may not use (8 atoms): 18 s on 4 vCPUs (AMD EPYC).", "The learned potential PET-OMat, screening and relaxations of candidate slabs, 4 runs (at most 128 atoms): from 61 s (1 face) to 2.8 min (13 faces) on 16 vCPUs, summing to 6.2 min.", "r²SCAN single point, 7 runs: from 13 s (16 atoms, 105 k-points) to 5.0 min (80 atoms, 54 k-points, cell with vacuum) on 16 vCPUs, summing to 16 min.", "r²SCAN single point, 6 runs: from 14 s (8 atoms, 252 k-points) to 2.8 min (8 atoms, 1,260 k-points) on 4 vCPUs, summing to 6.3 min.", "r²SCAN relaxation in a fixed cell, 5 runs (cell with vacuum): from 24 s (24 atoms, 16 k-points, 5 steps) to 4.0 min (80 atoms, 12 k-points, 9 steps) on 16 vCPUs (AMD EPYC), summing to 9.6 min.", "r²SCAN single point, 13 runs: from 15 s (24 atoms, 25 k-points, cell with vacuum) to 5.2 min (80 atoms, 54 k-points, cell with vacuum) on 16 vCPUs (AMD EPYC), summing to 19 min.", "r²SCAN single point, 2 runs: 30 s (24 atoms, 9 k-points, cell with vacuum) and 32 s (8 atoms, 210 k-points) on 4 vCPUs (AMD EPYC).", "r²SCAN single point with band energies, 3 runs (cell with vacuum): from 59 s (40 atoms, 25 k-points, bands at 20 k-points) to 3.3 min (80 atoms, 15 k-points, bands at 17 k-points) on 16 vCPUs (AMD EPYC), summing to 7.3 min.", "r²SCAN single point with band energies (8 atoms, 100 k-points, bands at 1 k-point): 13 s on 4 vCPUs (AMD EPYC).", "HSE06 single point with band energies (8 atoms, 100 k-points, bands at 4 k-points): 38 s on 16 vCPUs (AMD EPYC).", "HSE06 single point, 3 runs (cell with vacuum): from 61 s (24 atoms, 9 k-points) to 2.8 min (48 atoms, 6 k-points) on 16 vCPUs (AMD EPYC), summing to 6.5 min.", "r²SCAN relaxation in a fixed cell (48 atoms, 12 k-points, cell with vacuum, 6 steps): 75 s on 16 vCPUs (AMD EPYC).", "r²SCAN single point with band energies (8 atoms, 128 k-points, bands at 1 k-point): 10 s on 4 vCPUs (Intel Xeon 6975P-C).", "Together these used 18 vCPU-hours.", "These runs were for 6 cuts of its faces together."]}}